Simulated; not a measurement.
{"formula": "CoGa2S4", "space_group": "I-42m", "property": "effective masses", "method": {"name": "r²SCAN without spin–orbit coupling or phonons, as the bare bands' conductivity masses, averaged over each edge's carriers at 300 K", "program": "The DFT code and BoltzTraP2 26.3.1"}, "notes": ["A carrier's mass is the harmonic mean over directions.", "The distance to the next band is the least at one k-point, among the states within 0.1 eV of the edge.", "The masses are averaged over magnetic domains.", "The moments are held in their order, which a real crystal may have lost at 300 K. Another order, even of nearly the same energy, can halve or double a heavy mass.", "The remaining notes are on the crystal's structure and ground state.", "r²SCAN can choose the wrong magnetic order, or give one to a crystal that really has none."], "caution": "Some of these results are doubtful; see the notes after them.", "structure": {"cell": {"a": 5.18, "c": 10.723}, "sites": [["Co", "2a", 0, 0, 0], ["Ga", "4d", 0, 0.5, 0.25], ["S", "8i", 0.2438, 0.2438, 0.3787]], "relaxed_in": "r²SCAN", "starting_structure": "a calculated one from the Alexandria database"}, "values": {"electron_mass_mₑ": 3.0, "electron_masses_by_direction_mₑ": {"in the ab plane": 3.7, "along c": 2.2}, "electron_density_of_states_mass_mₑ": 4.1, "effective_density_of_conduction_states_at_300_K_per_cm3": 2.1e+20, "distance_to_the_next_conduction_band_of_its_spin_eV": 0.0, "hole_mass_mₑ": 3.7, "hole_masses_by_direction_mₑ": {"in the ab plane": 4.3, "along c": 2.8}, "hole_density_of_states_mass_mₑ": 5.9, "effective_density_of_valence_states_at_300_K_per_cm3": 3.6e+20, "distance_to_the_next_valence_band_of_its_spin_eV": 0.34}, "ground_state": {"method": "r²SCAN", "program": "dft", "energy_above_hull_meV_per_atom": 6, "magnetic_order": "antiferromagnetic"}, "notes_on_the_results": {"notes": ["The gap of these bands, 1.49 eV, is well under HSE06's, 3.10, but HSE06 can overstate the gaps of such compounds, so either may be the nearer.", "The magnetic cell is twice as large as the crystal's primitive cell. That folds the bands, so the next band can be the same one, brought from another wavevector.", "The remaining notes are on the crystal's structure and ground state.", "The crystal lies 6 meV per atom above another structure of this formula, one from the Materials Project in space group I-4.", "Without a U, the gap in r²SCAN of a compound with moments on an open d shell can be several times too narrow."], "on_the_method": {"known_error": "We have no test on magnets or on bands as narrow as its electrons' and holes', whose masses depend strongly on the functional, and whose real carriers often hop as small polarons."}}, "run_times": {"this_property": ["r²SCAN single point with band energies, 5 runs (14 atoms, 128 k-points, spin-polarised): from 23 s (bands at 57 k-points) to 78 s (bands at 320 k-points) on 16 vCPUs (AMD EPYC), summing to 4.3 min.", "BoltzTraP2, band interpolation and Boltzmann transport (14 atoms, 12 bands, 518 irreducible k-points): 11 s on 4 vCPUs (AMD EPYC).", "Together these used 70 vCPU-minutes."]}}